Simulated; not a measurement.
{"film": "amorphous In–Ga oxide (In:Ga = 2:1)", "defect": "one added F", "series": "Added F atoms in amorphous In–Ga oxide (In:Ga = 2:1), from site to site", "method": "Plane-wave PAW DFT in our DFT code, at the one k-point (¼, ¼, ¼) and at the film's own fixed lattice. r²SCAN found the structures, with the middle of a smooth cutoff at 330 eV in the searches and then at 540 eV. HSE06, DD-PBE0 and HISS are single points at those structures, at 510 eV. DD-PBE0 has 1/ε∞ = 0.259 of exact exchange, by the film's calculated ε∞, and HISS is a double range-separated hybrid. An even number of electrons was relaxed without spin, and then tested for a lower magnetic state in r²SCAN, but not in the hybrids. \"HSE06, relaxed\" is no single point, but has each structure converged again in HSE06. At each charge DFT relaxed starting structures about the site. Where a first round of those gave a form of the wanted sort, with an even number of electrons, a learned potential proposed more. The lowest form of that sort was taken, which needn't be the lowest in the cell. Where hops were searched, it then settled, step by step, into any lower minimum that it reaches with its charge kept, either over less than 0.2 eV or, if that minimum is no hop away, by a way no higher than its lowest hop. The film wasn't annealed about it. Only the ion F⁻ was searched, between the film's atoms or in the place of an O that it pushes out. The first starts lay within about 3.5 Å of the chosen O, and were followed wherever they relaxed to. A formation energy has the Fermi level at the same method's conduction edge, counts F from ½F₂ at rest, and has Kumagai and Oba's correction for a charge's images. The edges are from a 2×2×2 mesh through Γ. Electrons that spread over more than a quarter of the atoms are the band's, and give no value. Atoms' charges and spins, lengths and harmonic wavenumbers are r²SCAN's, the last with all but the defect's own atoms held. A free energy adds the ideal gases, those atoms' modes and an O₂'s spin states, less the chosen O's three modes for each O of the film that those atoms include or replace, and no other change in the film's vibrations or edges. To see whether the glass itself had relaxed, each of r²SCAN's forms was undone and relaxed, which can miss a gain. A form one hop away wasn't, and may include one. It's the end of a hop that was recorded, and others may end lower. In, Ga and Zn count as bonded to O, F or N within 2.65, 2.35 and 2.5 Å, and to Cl within 0.35 more. Two anions are bonded within 2.1 Å, or 2.3 with Cl. A metal's count of O leaves out an added O₂. Its bond to O is broken or made if it passes that length by 0.15 Å on both sides. Coordinates are in Å from the middle of the defect's anions, or from the O that has most of a lone hole, as are a form's distances to the chosen site and to other forms. The film's change leaves out any atom that is added or taken out, with its bonds.", "film's_making": "The film is modelled by 8 cubic, periodic and stoichiometric cells of 180 atoms, with no surface and no hydrogen of their own. A learned potential cooled each from a melt, at 10 K/ps from 1,900 to 700 K, at no pressure. r²SCAN relaxed the cells to zero pressure, though a cube keeps a shear stress of about 1 GPa, and aged them: it put a vacancy (neutral, and +2) or a proton at each O, or a hydride beside each metal atom, relaxed, undid that and relaxed again, and kept any form that was over 0.04 eV lower with no O–O or metal–metal bond. A wider search can still find lower ones. A sputtered or ALD film isn't made so, and its structure may differ.", "known_errors": "At 30 sites of ten such defects in three compositions, r²SCAN's search was repeated with up to twice the starts and other random shakes. Of their 55 forms, 51 kept their energy within 0.05 eV. The other four differed by 0.3 to 0.5 eV (20 to 35% of r²SCAN's mean gap), two each way, so a search can miss a lower form. In cells four times as large, relaxed again in r²SCAN at the lower cutoff and with no new search, 55 formation energies moved by 0.13 eV, and 39 levels by 0.12 (root mean squares; both about 9% of that gap). Those of charged added O, of two holes and of two trapped electrons moved by up to 0.5. At the same structures, 16 r²SCAN levels differed in VASP by 0.04 eV, and 47 formation energies by 0.08 (root mean squares; 3 and 6% of that gap).", "lab_check": "No energy or level of this defect in an amorphous film was compared with a measurement, so those and their trends with composition are unchecked. In crystals, the enthalpies of making ZnF₂ and GaF₃ from their metals' oxides and F₂, with O₂ given off, were compared with measured ones, at 298 K and with r²SCAN's harmonic modes. HSE06's were 2.5% off (0.05 eV for each F; a root mean square), within our bar of 0.2 eV, r²SCAN's and DD-PBE0's 3%, and HISS's 6%. HSE06's gap of amorphous InGaZnO₄ is 21% under measured ones, and DD-PBE0's and HISS's are 8 to 9% over.", "cell": {"atoms": "In48 Ga24 O108", "side_Å": 13.15, "film's_density_g/cm³": 6.44}, "site": "cell 2, site 101, an O that was chosen at random, apart from its cell's others", "cell's_gap_eV": {"r²SCAN": 1.54, "HSE06": 2.53, "DD-PBE0": 3.31, "HISS": 3.49, "HSE06, relaxed": 2.58}, "calculated_static_permittivity_in_the_correction": 14.8, "charges": [{"charge": "−1", "starting_structures": "45", "it_is": "a fluoride ion", "its_anions": [{"atom": "F", "its_metals_(and_how_many_O_each_has)": "Ga at 2.07 Å (4 O), In at 2.24 Å (5 O), In at 2.29 Å (6 O)", "Bader_charge_e": -0.81}], "from_the_chosen_site_Å": 4.14, "film's_change": {"furthest_move": "O by 0.98 Å", "move_over_0.5_Å": "1 O and 1 In", "bonds_broken": "3 In–O", "bonds_made": "4 In–O and 1 Ga–O"}, "atoms_within_3.5_Å_xyz": "F 0.00 0.00 0.00; Ga 0.81 -0.34 1.88; In -0.41 2.18 -0.30; In -0.42 -2.18 -0.56; O 1.44 1.60 -1.26; O -0.32 1.08 2.28; O 0.79 -2.12 1.27; O -2.18 -1.34 0.54; O 1.09 -1.35 -2.02; In 2.54 -0.10 -0.90; O 2.51 0.16 1.20; O -1.70 -1.01 -2.03; O -2.52 1.42 -0.01; Ga -2.91 -0.25 -0.86; In -0.24 0.06 -3.15; O -1.03 2.00 -2.49; In -2.44 1.09 2.07", "its_own_atoms'_wavenumbers_cm⁻¹": [367, 325, 260], "formation_energy_eV": {"r²SCAN": -2.22, "HSE06": -1.99, "DD-PBE0": -2.35, "HISS": -2.49, "HSE06, relaxed": -2.0}, "of_which_the_images'_correction_in_r²SCAN_eV": 0.06, "to_add_for_a_free_energy_eV": {"against": "1 bar of F₂", "100 °C": 0.34}}], "note_on_the_runs": "A run of rough relaxations has up to four, with the time of all and the steps of the longest.", "run_times": ["rough r²SCAN relaxations of a search, in our DFT code, 13 runs (180 to 181 atoms): 149 to 1,773 s each on 4 vCPUs (AMD EPYC, Intel Xeon).", "relaxations with a learned potential, and not DFT (181 atoms): 7 s on one shared H100.", "r²SCAN relaxation and single point, in our DFT code, 3 runs (180 to 181 atoms): 254 to 760 s each on 8 vCPUs (AMD EPYC, Intel Xeon).", "single points in HSE06, DD-PBE0, HISS, with the search for lower states, in our DFT code (181 atoms): 73 s on one H100.", "HSE06 relaxation and single point, in our DFT code (181 atoms): 26 s on one H100.", "r²SCAN force constants by finite differences, in our DFT code, 2 runs (180 to 181 atoms): 218 to 337 s each on 8 vCPUs (AMD EPYC, Intel Xeon).", "the molecule F₂ in each method, with its modes, in our DFT code (2 atoms): 170 s on 8 vCPUs (AMD EPYC).", "rough r²SCAN relaxations of a search, in our DFT code (180 atoms): 46 s on 8 vCPUs (AMD EPYC).", "single points in HSE06, DD-PBE0, HISS, with the search for lower states, in our DFT code (180 atoms): 37 s on one H200.", "HSE06 relaxation and single point, in our DFT code (180 atoms): 24 s on one H200.", "single points in r²SCAN, HSE06, DD-PBE0, HISS, with the search for lower states, in our DFT code (180 atoms): 130 s on one H200.", "single points in HSE06, with the search for lower states, in our DFT code (180 atoms): 37 s on one H200."]}